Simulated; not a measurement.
{"formula": "C14H19NO4", "space_group": "P2_1", "property": "electric field gradients and quadrupole couplings", "method": {"name": "r²SCAN+rVV10", "program": "dft", "known_error": "In our tests on 74 crystals, 83 quadrupole couplings of various elements lay typically 10% from the measured ones, and within 25% four times in five, though small ones can be far off."}, "notes": ["The gradients are for atoms at rest. Vzz is the tensor's principal value of largest size. A coupling is the size of eQVzz/h, for the isotope's tabulated quadrupole moment Q (Stone, IAEA, INDC(NDS)-0833, 2021). A site's number counts its element's sites in the structure's order.", "Our tests had no ²H, and no ¹⁴N in a molecule. Where water or a CH₃, NH₃ or NH₄ group turns, a measured coupling is an average, and can be far smaller.", "The remaining notes are on the crystal's structure and ground state.", "In a crystal of molecules, the gap in r²SCAN+rVV10 was typically 35 to 45% narrower than by G₀W₀ in our tests."], "caution": "Some of these results are doubtful; see the notes after them.", "structure": {"cell": {"a": 8.412, "b": 8.421, "c": 9.46, "beta": 99.58}, "sites": [["C", "2a", 0.0227, 0, 0.4621], ["C", "2a", 0.0523, 0.0933, 0.3313], ["C", "2a", 0.1181, 0.9239, 0.0142], ["C", "2a", 0.1488, 0.4369, 0.5686], ["C", "2a", 0.1692, 0.0663, 0.1092], ["C", "2a", 0.1906, 0.3208, 0.6736], ["C", "2a", 0.2647, 0.4938, 0.4921], ["C", "2a", 0.3299, 0.4033, 0.1248], ["C", "2a", 0.3453, 0.1047, 0.0999], ["C", "2a", 0.3462, 0.2598, 0.6982], ["C", "2a", 0.4128, 0.2507, 0.1848], ["C", "2a", 0.4216, 0.4354, 0.5194], ["C", "2a", 0.4064, 0.7593, 0.8151], ["C", "2a", 0.4618, 0.3172, 0.6216], ["H", "2a", 0.033, 0.0839, 0.5518], ["H", "2a", 0.0631, 0.8622, 0.8192], ["H", "2a", 0.0896, 0.1653, 0.0723], ["H", "2a", 0.1083, 0.8113, 0.5656], ["H", "2a", 0.1014, 0.2769, 0.735], ["H", "2a", 0.1907, 0.9157, 0.2897], ["H", "2a", 0.2021, 0.4059, 0.1326], ["H", "2a", 0.2306, 0.5834, 0.4102], ["H", "2a", 0.3413, 0.419, 0.012], ["H", "2a", 0.3543, 0.1211, -0.0132], ["H", "2a", 0.3846, 0.5069, 0.1835], ["H", "2a", 0.3772, 0.1667, 0.7771], ["H", "2a", 0.3932, 0.2356, 0.2958], ["H", "2a", 0.345, 0.6522, 0.7692], ["H", "2a", 0.3527, 0.8608, 0.7528], ["H", "2a", 0.3818, 0.7716, 0.9247], ["H", "2a", 0.4189, 0.0009, 0.1375], ["H", "2a", 0.4171, 0.7687, 0.3593], ["H", "2a", 0.5124, 0.4798, 0.4604], ["O", "2a", 0.0185, 0.7222, 0.6976], ["O", "2a", 0.0917, 0.9607, 0.8764], ["O", "2a", 0.1085, 0.7905, 0.0612], ["O", "2a", 0.1393, 0.8781, 0.4894], ["N", "2a", 0.1493, 0.0237, 0.2534]], "relaxed_in": "r²SCAN+rVV10", "starting_structure": "a measured one from the Crystallography Open Database"}, "values": {"sites": {"C1": {"Vzz_1e21_V_per_m2": 2.98, "asymmetry": 0.35}, "C2": {"Vzz_1e21_V_per_m2": 3.7, "asymmetry": 0.5}, "C3": {"Vzz_1e21_V_per_m2": 3.8, "asymmetry": 0.84}, "C4": {"Vzz_1e21_V_per_m2": 2.43, "asymmetry": 0.62}, "C5": {"Vzz_1e21_V_per_m2": 3.07, "asymmetry": 0.5}, "C6": {"Vzz_1e21_V_per_m2": 2.92, "asymmetry": 0.07}, "C7": {"Vzz_1e21_V_per_m2": 2.87, "asymmetry": 0.16}, "C8": {"Vzz_1e21_V_per_m2": 0.4, "asymmetry": 0.73}, "C9": {"Vzz_1e21_V_per_m2": 1.1, "asymmetry": 0.29}, "C10": {"Vzz_1e21_V_per_m2": 2.97, "asymmetry": 0.14}, "C11": {"Vzz_1e21_V_per_m2": -0.63, "asymmetry": 0.71}, "C12": {"Vzz_1e21_V_per_m2": 3.08, "asymmetry": 0.08}, "C13": {"Vzz_1e21_V_per_m2": 0.44, "asymmetry": 0.54}, "C14": {"Vzz_1e21_V_per_m2": 2.9, "asymmetry": 0.21}, "H1": {"Vzz_1e21_V_per_m2": 2.58, "asymmetry": 0.05, "isotope": "2H", "quadrupole_coupling_size_MHz": 0.178, "highest_NQR_line_MHz": 0.136}, "H2": {"Vzz_1e21_V_per_m2": 2.77, "asymmetry": 0.13, "isotope": "2H", "quadrupole_coupling_size_MHz": 0.191, "highest_NQR_line_MHz": 0.149}, "H3": {"Vzz_1e21_V_per_m2": 2.57, "asymmetry": 0.06, "isotope": "2H", "quadrupole_coupling_size_MHz": 0.178, "highest_NQR_line_MHz": 0.136}, "H4": {"Vzz_1e21_V_per_m2": 3.21, "asymmetry": 0.16, "isotope": "2H", "quadrupole_coupling_size_MHz": 0.222, "highest_NQR_line_MHz": 0.175}, "H5": {"Vzz_1e21_V_per_m2": 2.78, "asymmetry": 0.06, "isotope": "2H", "quadrupole_coupling_size_MHz": 0.192, "highest_NQR_line_MHz": 0.147}, "H6": {"Vzz_1e21_V_per_m2": 3.46, "asymmetry": 0.17, "isotope": "2H", "quadrupole_coupling_size_MHz": 0.239, "highest_NQR_line_MHz": 0.19}, "H7": {"Vzz_1e21_V_per_m2": 2.85, "asymmetry": 0.02, "isotope": "2H", "quadrupole_coupling_size_MHz": 0.197, "highest_NQR_line_MHz": 0.149}, "H8": {"Vzz_1e21_V_per_m2": 2.85, "asymmetry": 0.08, "isotope": "2H", "quadrupole_coupling_size_MHz": 0.197, "highest_NQR_line_MHz": 0.152}, "H9": {"Vzz_1e21_V_per_m2": 2.76, "asymmetry": 0.02, "isotope": "2H", "quadrupole_coupling_size_MHz": 0.191, "highest_NQR_line_MHz": 0.144}, "H10": {"Vzz_1e21_V_per_m2": 2.77, "asymmetry": 0.04, "isotope": "2H", "quadrupole_coupling_size_MHz": 0.192, "highest_NQR_line_MHz": 0.145}, "H11": {"Vzz_1e21_V_per_m2": 2.84, "asymmetry": 0.02, "isotope": "2H", "quadrupole_coupling_size_MHz": 0.196, "highest_NQR_line_MHz": 0.148}, "H12": {"Vzz_1e21_V_per_m2": 2.91, "asymmetry": 0.06, "isotope": "2H", "quadrupole_coupling_size_MHz": 0.201, "highest_NQR_line_MHz": 0.154}, "H13": {"Vzz_1e21_V_per_m2": 2.66, "asymmetry": 0.01, "isotope": "2H", "quadrupole_coupling_size_MHz": 0.184, "highest_NQR_line_MHz": 0.138}, "H14": {"Vzz_1e21_V_per_m2": 2.79, "asymmetry": 0.02, "isotope": "2H", "quadrupole_coupling_size_MHz": 0.193, "highest_NQR_line_MHz": 0.146}, "H15": {"Vzz_1e21_V_per_m2": 2.8, "asymmetry": 0.03, "isotope": "2H", "quadrupole_coupling_size_MHz": 0.193, "highest_NQR_line_MHz": 0.147}, "H16": {"Vzz_1e21_V_per_m2": 2.77, "asymmetry": 0.03, "isotope": "2H", "quadrupole_coupling_size_MHz": 0.192, "highest_NQR_line_MHz": 0.145}, "H17": {"Vzz_1e21_V_per_m2": 2.67, "asymmetry": 0.05, "isotope": "2H", "quadrupole_coupling_size_MHz": 0.184, "highest_NQR_line_MHz": 0.14}, "H18": {"Vzz_1e21_V_per_m2": 2.91, "asymmetry": 0.05, "isotope": "2H", "quadrupole_coupling_size_MHz": 0.201, "highest_NQR_line_MHz": 0.153}, "H19": {"Vzz_1e21_V_per_m2": 2.86, "asymmetry": 0.05, "isotope": "2H", "quadrupole_coupling_size_MHz": 0.197, "highest_NQR_line_MHz": 0.151}, "O1": {"Vzz_1e21_V_per_m2": -11.9, "asymmetry": 0.85, "isotope": "17O", "quadrupole_coupling_size_MHz": 7.35, "highest_NQR_line_MHz": 1.99}, "O2": {"Vzz_1e21_V_per_m2": 12.8, "asymmetry": 0.32, "isotope": "17O", "quadrupole_coupling_size_MHz": 7.9, "highest_NQR_line_MHz": 2.32}, "O3": {"Vzz_1e21_V_per_m2": -14.5, "asymmetry": 0.03, "isotope": "17O", "quadrupole_coupling_size_MHz": 8.99, "highest_NQR_line_MHz": 2.7}, "O4": {"Vzz_1e21_V_per_m2": -16.5, "asymmetry": 0.98, "isotope": "17O", "quadrupole_coupling_size_MHz": 10.2, "highest_NQR_line_MHz": 2.71}, "N": {"Vzz_1e21_V_per_m2": -6.74, "asymmetry": 0.36, "Vzz_axis": "at 85° to the line to its nearest atom, an H", "isotope": "14N", "quadrupole_coupling_size_MHz": 3.33, "highest_NQR_line_MHz": 2.8}}}, "ground_state": {"method": "r²SCAN+rVV10", "program": "dft", "energy_above_hull_meV_per_atom": 133, "magnetic_order": "none"}, "notes_on_the_results": {"notes": ["By Löwdin's projections, N's p orbital along the axis of Vzz holds 1.57 electrons, and the two across it 1.24 each on average. These counts move charge from anions to cations, so they compare only between sites with like neighbours, and to about 0.03 electron. In our tests such counts followed large changes of a gradient, but not always those of about 10%.", "Where the asymmetry is near 1, Vzz's sign and axis say little.", "The remaining notes are on the crystal's structure and ground state.", "Its volume ends 6% smaller than in the measured structure from which it began. The calculation leaves out thermal and zero-point expansion."]}, "run_times": {"this_property": ["r²SCAN+rVV10 single point with electric field gradients (76 atoms, 60 k-points): 36 s on 16 vCPUs (Intel Xeon).", "r²SCAN+rVV10 single point (76 atoms, 60 k-points): 72 s on 16 vCPUs (Intel Xeon).", "Together these used 29 vCPU-minutes."]}}